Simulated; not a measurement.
{"formula": "Y2FeIr2", "space_group": "Immm", "property": "magnetocrystalline anisotropy and orbital moments", "method": {"name": "r²SCAN with spin–orbit coupling, in the projected form, by second variation, summed by tetrahedra", "program": "dft", "known_error": "On 20 ferromagnetic metals in our tests, given their measured structures and orders, it had the measured easy direction for 16 and the anisotropy constant within a factor of two for 10, but another order can reverse its sign. r²SCAN has no unique form for spins that can tilt. On 60 random magnets with small cells, in the DFT code but with smearing, older PAW data and coarser k-meshes, the spin–orbit part in its multicollinear form, which we trust less, differed from the projected form's by a median of 21%, and had the other sign for 6. In the projected form, second variation came within 10% of self-consistent runs for 56 of the 58 of those that had both."}, "notes": ["With so heavy an element, second variation can be a third off a self-consistent result.", "The anisotropy is for 0 K, and includes the dipolar energy. We haven't tested the orbital moments against measurements.", "The remaining notes are on the crystal's structure and ground state.", "r²SCAN puts the magnetic metals Cr, Fe and Co too low in energy beside many of their compounds, so one that has been made can seem unstable, most of all where that element is among its competing phases.", "r²SCAN can give a metal moments that are too large, or that the real one lacks, and can choose the wrong order."], "caution": "The crystal's structure or ground state is in some doubt; see the notes after the results.", "values": {"anisotropy_constant_MJ_per_m3": 4.44, "anisotropy_energy_meV_per_magnetic_atom": 2.7, "easy_axis": "[0 1 −0.12]", "hard_axis": "[0 0.27 1]", "direction_is_clear_of_the_k_point_error": true, "orbital_moments_μB": {"spins along [0 1 −0.12]": {"Y": 0.003, "Fe": 0.059, "Ir": 0.042}, "spins along a": {"Y": -0.007, "Fe": 0.041, "Ir": 0.031}}}, "structure": {"cell": {"a": 4.06, "b": 5.721, "c": 8.515}, "sites": [["Y", "4i", 0, 0, 0.296], ["Fe", "2b", 0, 0.5, 0.5], ["Ir", "4g", 0, 0.2646, 0]], "relaxed_in": "r²SCAN", "starting_structure": "a calculated one from the Alexandria database"}, "ground_state": {"method": "r²SCAN", "program": "dft", "energy_above_hull_meV_per_atom": 2, "magnetic_order": "antiferromagnetic"}, "notes_on_the_results": {"notes": ["In the calculated order, spins are parallel out to 4.06 Å, and opposed in half of the Fe–Fe pairs at 5.52 Å and in all at 5.72 Å. The real crystal's pattern can be another.", "Spin–orbit coupling is added to the collinear state by second variation. In r²SCAN the spin moments within atomic spheres are Y ±0.04, Fe ±3.06, Ir ±0.24 μB.", "The easiest direction is [0 1 −0.12]. Spins along a cost 2.74 meV per magnetic atom more, and along [0 0.27 1], the hardest, 3.22. The barrier between the first two is K = 4.44 MJ/m³, to within about 0.34 from the k-points and how they are summed. The order has less symmetry than the crystal, and this is for the domain whose spins are reversed by the shortest step along [1 1 −1] and kept by that along [111].", "In meV per magnetic atom, the energy along a less that along [0 1 −0.12] is made of +2.36 from spin–orbit coupling in second variation with smearing, +0.42 from removing the smearing and −0.04 from the dipolar fields between the atoms (without a sample's shape). Half the change in each element's spin–orbit energy is Y −0.10, Fe +0.59, Ir +0.82. That splits what two elements cause together equally between them, and would add up to the first part if second order were exact. Here the shares add up to +1.31, which is far from it, so they are at best a rough guide to which element causes the anisotropy.", "Orbital moments are means over a site's atoms, projected on orthogonalised (Löwdin) atomic orbitals, in second variation, and positive where parallel to the atom's spin.", "The dipolar part is summed over the spin density of the run without spin–orbit coupling. It leaves out each atom's field on itself, taking an atom to be all the points that lie nearest to it.", "In its projected form, r²SCAN sees the spin density only along the direction that is being tested, so a tilt of the spins away from that direction has no exchange field.", "By the DFT code's own check, second variation's spin–orbit part may be off even in sign, through terms of higher order in the coupling or too coarse a k-mesh.", "The finest k-mesh has 6,480 points. The directions' energies are summed on it by tetrahedra, which have no smearing but converge more slowly with the k-mesh. The density, the spin and orbital moments and the elements' shares have a Gaussian smearing of 0.1 eV. The PAW data and the cutoff, of 627 eV, are the defaults of the DFT code.", "The remaining notes are on the crystal's structure and ground state.", "In its magnetic order, a distortion strains the crystal by up to 0.2%, which is averaged out in the structure that is given."]}, "run_times": {"this_property": ["r²SCAN single point (10 atoms, 240 k-points, spin-polarised): 37 s on 8 vCPUs (Intel Xeon).", "NumPy and SciPy, dipolar sum over the spin density: 8 s on 8 vCPUs (Intel Xeon).", "r²SCAN single point with force-theorem magnetic anisotropy, continued from the converged state, 2 runs (10 atoms, 240 k-points, spin-polarised): 11 min (1,920-point k-mesh for the non-self-consistent bands) and 29 min (6,480-point k-mesh for the non-self-consistent bands) on 8 vCPUs (Intel Xeon).", "Together these used 5.4 vCPU-hours."]}}